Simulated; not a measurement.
{"formula": "NaMnBrCl2", "space_group": "Cmcm", "property": "altermagnetism and spin splitting", "method": {"name": "r²SCAN+U (U = 1.7 eV on Mn)", "program": "dft", "known_error": "Its classing of a given order agreed with a second analysis for all 137 antiferromagnets in our tests, and r²SCAN overstated the largest splitting by 40% in the one metal that we set against photoemission (Yang et al., arXiv:2405.12575)."}, "notes": ["These values belong to the calculated collinear order, which may well not be the real one, and another order would have others.", "The remaining notes are on the crystal's structure and ground state.", "In our tests on five chlorides and bromides, the gap in r²SCAN with a U was up to 1.5 eV too narrow.", "r²SCAN+U can choose the wrong magnetic order, or give one to a crystal that really has none."], "caution": "Some of these results are doubtful; see the notes after them.", "values": {"is_altermagnet": true, "largest_spin_moment_within_a_sphere_μB": 4.51, "wave_type": "d", "mean_splitting_in_the_top_1_eV_of_filled_states_eV": 0.012, "mean_splitting_in_the_bottom_1_eV_of_empty_states_eV": 0.01, "largest_splitting_in_those_filled_states_eV": 0.091, "is_clearly_below_other_sorts_of_order": false, "best_other_order_less_best_altermagnet_meV_per_magnetic_atom": 0.1}, "structure": {"cell": {"a": 3.739, "b": 12.509, "c": 9.926}, "sites": [["Na", "4c", 0, 0.2341, 0.25], ["Mn", "4a", 0, 0, 0], ["Br", "4c", 0, 0.9134, 0.25], ["Cl", "8f", 0, 0.3697, 0.5647]], "relaxed_in": "r²SCAN+U (U = 1.7 eV on Mn)", "starting_structure": "a calculated one from the Alexandria database"}, "ground_state": {"method": "r²SCAN+U", "program": "dft", "energy_above_hull_meV_per_atom": 32, "magnetic_order": "antiferromagnetic"}, "notes_on_the_results": {"notes": ["In the calculated order, spins are parallel out to 3.74 Å, and opposed in all of the Mn–Mn pairs at 4.96 Å and in all at 6.21 Å. The real crystal's pattern can be another.", "It is an altermagnet, of d-wave type. No translation or inversion takes one spin's atoms to the other's, but a twofold rotation does. So the two spins' bands are split, with a sign that changes across two surfaces through Γ. Of the orders that were searched, the best that isn't an altermagnet lies within 0.5 meV per Mn of it, which is too close to rank. That compares the best order of each sort on the structure and k-points of the search's rougher runs, and so leaves out what each gains by relaxing. An order that alternates from cell to cell is no altermagnet. For each of the 5 distinct ways to double the cell, the one that is most like this order was also run, with no atom moved from this order's own relaxed structure. The lowest of those, which alternates across the (010) planes, lies within 0.5 meV per Mn of it, which is too close to rank. The energy that is given for the best other order counts the lowest of the doubled cells too.", "The splittings leave out spin–orbit coupling, and are between each band and the same band of the other spin at its k-point. A mean splitting is over a mesh of 1,009 k-points that is skewed to keep off the planes where symmetry allows no splitting. The largest splitting found in the top 1 eV of the filled states is 0.091 eV, between −0.22 and −0.13 eV from the valence top, at a point near k = (0.14, 0.48, 0.24). Bands are paired in order of energy, which understates a splitting where they cross. Here k is in the reciprocal axes of the conventional cell."]}, "run_times": {"this_property": ["r²SCAN+U single point with band energies (10 atoms, 160 k-points, bands at 504 k-points, spin-polarised): 33 s on 16 vCPUs (Intel Xeon).", "r²SCAN+U single point (10 atoms, 96 k-points, spin-polarised): 25 s on 4 vCPUs (Intel Xeon).", "r²SCAN+U single point, 5 runs (20 atoms, 48 k-points, spin-polarised): 11 to 18 s each on 16 vCPUs (Intel Xeon), summing to 77 s.", "Together these used 31 vCPU-minutes."]}}